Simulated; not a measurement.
{"formula": "NbFe4Al", "space_group": "F-43m", "property": "band gap", "method": {"name": "HSE06, without phonons or spin–orbit coupling", "program": "dft", "known_error": "In our tests HSE06 closed several narrow gaps, of up to 0.3 eV, and an optical one of 0.75 eV. A zero can also be false where the real crystal has a lower symmetry."}, "notes": ["The remaining notes are on the crystal's structure and ground state.", "r²SCAN puts the magnetic metals Cr, Fe and Co too low in energy beside many of their compounds, so one that has been made can seem unstable, most of all where that element is among its competing phases.", "r²SCAN can give a metal moments that are too large, or that the real one lacks, and can choose the wrong order."], "values": {"band_gap_eV": 0.0}, "structure": {"cell": {"a": 6.792}, "sites": [["Nb", "4a", 0, 0, 0], ["Fe", "16e", 0.6244, 0.6244, 0.6244], ["Al", "4c", 0.25, 0.25, 0.25]], "relaxed_in": "r²SCAN", "starting_structure": "a calculated one from the Alexandria database"}, "ground_state": {"method": "r²SCAN", "program": "dft", "energy_above_hull_meV_per_atom": 35, "band_gap_eV": 0.0, "magnetic_order": "ferrimagnetic"}, "notes_on_the_results": {"notes": ["Neither spin has a gap at the Fermi level in HSE06."]}, "run_times": {"this_property": ["HSE06 single point with band energies (6 atoms, 6×6×6 k-mesh, bands at 9 k-points, spin-polarised): 38 s on 16 vCPUs (AMD EPYC).", "HSE06 single point (6 atoms, 6×6×6 k-mesh, spin-polarised): 21 s on 16 vCPUs (AMD EPYC).", "Together these used 16 vCPU-minutes."]}}